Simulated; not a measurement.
{"formula": "YIr2GeSi", "space_group": "P4/nmm", "property": "plasma frequency and Fermi velocity", "method": {"name": "r²SCAN", "program": "The DFT code and BoltzTraP2 26.3.1", "known_error": "In our tests on 28 metals, its plasma frequencies missed the measured ones by 13% in the median and were mostly too high, most of all in the magnets Fe and FeSn, at 1.7 and 2.6 times the measured."}, "notes": ["BoltzTraP2 interpolated the bands from 312 irreducible k-points. The sums over the Fermi surface are at 300 K, without spin–orbit coupling. The plasma frequency is Drude's, unscreened. All electrons are taken to have one mean free path λ, which isn't calculated. Correlations that make electrons heavier are left out."], "values": {"plasma_frequency_eV": 4.02, "rms_fermi_velocity_1e5_m_per_s": 5.21, "resistivity_times_mean_free_path_1e-16_ohm_m2": 16.7, "lowest_plasma_frequency_eV": 2.01, "highest_plasma_frequency_eV": 4.71, "resistivity_times_mean_free_path_along_best_axis_1e-16_ohm_m2": 12.4, "resistivity_times_mean_free_path_along_worst_axis_1e-16_ohm_m2": 56.4}, "structure": {"origin_choice": 2, "cell": {"a": 4.146, "c": 9.936}, "sites": [["Y", "2c", 0.25, 0.25, 0.2507], ["Ir", "2a", 0.75, 0.25, 0], ["Ir", "2c", 0.25, 0.25, 0.6378], ["Ge", "2b", 0.75, 0.25, 0.5], ["Si", "2c", 0.25, 0.25, 0.8725]], "relaxed_in": "r²SCAN", "starting_structure": "a calculated one from the Open Quantum Materials Database"}, "ground_state": {"method": "r²SCAN", "program": "dft", "energy_above_hull_meV_per_atom": 0, "magnetic_order": "none"}, "notes_on_the_results": {"notes": ["The plasma frequency is 4.71 eV in the ab plane and 2.01 along c, with a root mean square of 4.02. On their own k-mesh, these sums have 0.39 states per eV and atom at the Fermi level.", "The resistivity times λ is 12.4 × 10⁻¹⁶ Ω m² in the ab plane and 56.4 along c, with a harmonic mean of 16.7."]}, "run_times": {"this_property": ["r²SCAN single point with band energies (10 atoms, 256 k-points, bands at 56 k-points): 22 s on 4 vCPUs (AMD EPYC).", "r²SCAN single point with band energies, 4 runs (10 atoms, 256 k-points): from 9 s (bands at 126 k-points) to 12 s (bands at 312 k-points) on 16 vCPUs (AMD EPYC), summing to 43 s.", "BoltzTraP2, band interpolation and Boltzmann transport, 3 runs (10 atoms): from 3 s (6 bands, 56 irreducible k-points) to 5 s (7 bands, 312 irreducible k-points) on 4 vCPUs (AMD EPYC), summing to 12 s.", "Together these used 14 vCPU-minutes."]}}